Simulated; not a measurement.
{"formula": "Li2In2GeSe6", "space_group": "Cc", "property": "band gap", "method": {"name": "HSE06, without phonons or spin–orbit coupling, but for the values that name the coupling", "program": "dft", "known_error": "In our tests on 150 semiconductors to which it gave 1 to 4 eV, HSE06 missed the measured gap by 0.3 eV on average, and was up to about 1 eV too narrow in ionic ones."}, "notes": ["In our tests on 16 gaps under 4 eV, HSE06 with the coupling was 0.2 eV narrower than measured on average, and it can be 1 eV narrower in an ionic crystal."], "structure": {"cell": {"a": 12.762, "b": 7.449, "c": 12.694, "beta": 110.04}, "sites": [["Li", "4a", 0, 0.1005, 0], ["Li", "4a", 0.211, 0.2947, 0.6676], ["In", "4a", 0.0234, 0.4068, 0.3142], ["In", "4a", 0.3458, 0.0702, 0.0102], ["Ge", "4a", 0.275, 0.2336, 0.2517], ["Se", "4a", 0.0182, 0.2549, 0.4971], ["Se", "4a", 0.1965, 0.2623, 0.0577], ["Se", "4a", 0.2031, 0.9775, 0.3061], ["Se", "4a", 0.2299, 0.4859, 0.3371], ["Se", "4a", 0.3972, 0.2301, 0.6235], ["Se", "4a", 0.4684, 0.2491, 0.3031]], "relaxed_in": "r²SCAN+rVV10", "starting_structure": "a measured one from the Crystallography Open Database"}, "values": {"band_gap_eV": 2.16, "gap_type": "direct", "valence_top_at": "Γ", "conduction_bottom_at": "Γ", "least_direct_gap_eV": 2.16, "band_gap_with_spin_orbit_eV": 2.11}, "measured": ["The measured optical gap is 2.3 eV, at an unstated temperature, taken here to be of the form with space group Cc (quoted by Zhou et al., Inorganic Chemistry Frontiers, 2022).", "A measured optical gap includes the effect of vibrations, which usually narrow it, by as much as 1 eV in the widest gaps. The exciton's binding lowers it too, and only some calculations include that. It can lie above a calculated one where the gap is indirect or forbidden, or where it is read from a Tauc plot, which depends on the kind of transition that is assumed.", "Measured: band gap 2.3 eV."], "ground_state": {"method": "r²SCAN+rVV10", "program": "dft", "energy_above_hull_meV_per_atom": 5, "band_gap_eV": 1.63, "magnetic_order": "none"}, "notes_on_the_results": {"notes": ["The gap with spin–orbit coupling is HSE06's, less the 0.05 eV that the coupling takes from the gap in r²SCAN on this structure."]}, "run_times": {"this_property": ["HSE06 single point with band energies (22 atoms, 18 k-points, bands at 4 k-points): 54 s on 32 vCPUs (Intel Xeon).", "r²SCAN single point (22 atoms, 18 k-points): 15 s on 4 vCPUs (AMD EPYC).", "r²SCAN single point (22 atoms, 75 k-points): 26 s on 16 vCPUs (Intel Xeon).", "r²SCAN single point with band energies, 2 runs (22 atoms, 18 k-points): 19 s (bands at 15 k-points) and 37 s (bands at 54 k-points) on 16 vCPUs (Intel Xeon).", "r²SCAN single point with band energies (22 atoms, 18 k-points, bands at 5 k-points): 19 s on 4 vCPUs (AMD EPYC).", "r²SCAN+SOC single point with band energies (22 atoms, 18 k-points, with a search for the band edges over many further k-points): 2.0 min on 16 vCPUs (AMD EPYC).", "Together these used 86 vCPU-minutes.", "Of these, the runs added for a study of the band edges with spin–orbit coupling (methods run: r²SCAN, r²SCAN+SOC) used 57 vCPU-minutes.", "A calculation may also rest on runs that weren't added for it."]}}